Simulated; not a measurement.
{"formula": "Zr2CoIrAs2", "space_group": "Pm", "property": "Bader charges", "method": {"name": "r²SCAN, with Bader's analysis of the density", "program": "our DFT code", "known_error": "In our tests on over 100 crystals, our DFT code's and VASP's mean charges of an element differed by 0.01 e in the median, and by about 0.3 e at most, in perchlorates, where our DFT code's match a calculation with all the electrons."}, "notes": ["Sites are numbered by element in the order of the structure's list, and are given only where an element's atoms differ by 0.05 e or more.", "A Bader charge is not an oxidation state: in a salt it's usually smaller, and in an alloy it also counts how the atoms share the space.", "Our own script averages the atoms' charges, and gives any maximum of the density on a bond between two like atoms of a non-metal or metalloid to those atoms.", "The values leave out spin–orbit coupling.", "The remaining notes are on the crystal's structure and ground state.", "r²SCAN puts the magnetic metals Cr, Fe and Co too low in energy beside many of their compounds, so one that has been made can seem unstable, most of all where that element is among its competing phases.", "The gap in r²SCAN is typically 20 to 30% too narrow, by our tests."], "structure": {"cell": {"a": 7.327, "b": 4.216, "c": 13.997, "beta": 99.78}, "sites": [["Zr", "1a", 0, 0, 0], ["Zr", "1a", 0.2387, 0, 0.7501], ["Zr", "1a", 0.488, 0, 0.5035], ["Zr", "1a", 0.7461, 0, 0.2418], ["Zr", "1b", 0.0097, 0.5, 0.5059], ["Zr", "1b", 0.2449, 0.5, 0.2415], ["Zr", "1b", 0.5029, 0.5, 0.0057], ["Zr", "1b", 0.7641, 0.5, 0.7584], ["Co", "1a", 0.1851, 0, 0.5663], ["Co", "1a", 0.6884, 0, 0.0604], ["Co", "1a", 0.9402, 0, 0.8173], ["Co", "1b", 0.1855, 0.5, 0.0595], ["Ir", "1a", 0.4343, 0, 0.3108], ["Ir", "1b", 0.4382, 0.5, 0.8157], ["Ir", "1b", 0.6881, 0.5, 0.5671], ["Ir", "1b", 0.9361, 0.5, 0.3122], ["As", "1a", 0.1237, 0, 0.3805], ["As", "1a", 0.3707, 0, 0.1182], ["As", "1a", 0.6345, 0, 0.8802], ["As", "1a", 0.882, 0, 0.631], ["As", "1b", 0.1217, 0.5, 0.8798], ["As", "1b", 0.3674, 0.5, 0.6269], ["As", "1b", 0.6239, 0.5, 0.3766], ["As", "1b", 0.8737, 0.5, 0.1184]], "relaxed_in": "r²SCAN", "starting_structure": "a calculated one from the Open Quantum Materials Database"}, "values": {"mean_charges_e": {"Zr": 1.65, "Co": -0.65, "Ir": -1.27, "As": -0.69}, "charges_of_unlike_sites_e": {"Zr1": 1.58, "Zr2": 1.65, "Zr3": 1.69, "Zr4": 1.68, "Zr5": 1.65, "Zr6": 1.68, "Zr7": 1.62, "Zr8": 1.65, "As1": -0.55, "As2": -0.86, "As3": -0.66, "As4": -0.68, "As5": -0.81, "As6": -0.69, "As7": -0.39, "As8": -0.85}, "mean_basin_volumes_Å3": {"Zr": 13.9, "Co": 14.5, "Ir": 22.0, "As": 21.1}}, "ground_state": {"method": "r²SCAN", "program": "our DFT code", "energy_above_hull_meV_per_atom": 25, "magnetic_order": "none"}, "run_times": {"this_property": ["Our DFT code, r²SCAN single point with Bader charges (24 atoms, 100 k-points): 65 s on 16 vCPUs (AMD EPYC)."]}}